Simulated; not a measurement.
{"formula": "Sr3(BO3)P", "space_group": "P6_3/mmc", "property": "vacancy", "of": {"defect": "B vacancy", "charge": 0}, "method": {"name": "r²SCAN supercell, relaxed in a fixed cell", "program": "dft", "known_error": "In 25 pure metals the vacancy's energy was 0.3 eV from the measured one on average and up to 1.1 eV off, and five vacancies other than O's in compounds with a gap were 0.2 to 1.1 eV too low; no alloy or metallic compound was checked, and of magnetic compounds only two oxides, whose O vacancies were 0.3 and 0.9 eV too high."}, "notes": ["It is in a supercell of 64 atoms that repeats every 10.5 Å.", "In the compound the chemical potential of B is at most its element's, and wherever it is lower, the vacancy costs less by as much.", "Only the neutral defect was calculated, though in a crystal with a gap a charged one may cost less.", "The remaining notes are on the crystal's structure and ground state.", "The gap in r²SCAN is typically 20 to 30% too narrow, by our tests."], "caution": "Some of these results are doubtful; see the notes after them.", "values": {"formation_energy_with_its_atom_put_in_its_element_eV": 9.83, "the_same_with_no_atom_moved_eV": 10.54, "element_as": "α-rhombohedral B (space group R-3m)", "change_of_net_moment_muB": 3.0}, "structure": {"cell": {"a": 5.262, "c": 12.742}, "sites": [["Sr", "2b", 0, 0, 0.25], ["Sr", "4f", "1/3", "2/3", 0.6009], ["B", "2c", "1/3", "2/3", 0.25], ["P", "2a", 0, 0, 0], ["O", "6h", 0.4845, 0.969, 0.25]], "relaxed_in": "r²SCAN", "starting_structure": "a measured one from the Crystallography Open Database"}, "ground_state": {"method": "r²SCAN", "program": "dft", "energy_above_hull_meV_per_atom": 0, "magnetic_order": "none"}, "notes_on_the_results": {"notes": ["Relaxing moves the nearest atoms: 3 O by 0.12 Å outwards.", "The crystal's gap in r²SCAN is 2.57 eV, and the vacancy leaves 2.0 empty states in it, about 0.6 eV above the valence band, and 1.0 holes in the valence band or near it. Electrons or holes crowd the band of so small a cell, and an estimate of that, 0.07 eV, has been taken off the energy.", "Many real oxides, nitrides and halides trap a hole on one or two anions beside a cation's vacancy, and a functional without exact exchange tends to spread it. So such a vacancy's empty levels may lie much deeper in the gap, and nothing here shows that it is a shallow acceptor.", "A learned potential (PET-OMat) gave DFT its first guess. It also pushed the atoms around this vacancy to look for other minima, and the lowest that it reached in that way led DFT to a higher form. Two further starting structures for DFT had a new bond between two of the vacancy's anions, or one anion moved into the empty site. Those gave no clearly lower form. Also relaxed: the same site from a pushed guess, 0.16 eV higher (its largest move is O's 0.49 Å and its shortest new contact is O–O at 1.50 Å)."]}, "run_times": {"this_property": ["The learned potential PET-OMat, relaxations of a supercell with a vacancy (63 atoms, 1 defect position): 51 s on 16 vCPUs (Intel Xeon).", "r²SCAN relaxation in a fixed cell, 9 runs (2×2×2 k-mesh): from 15 s (64 atoms, 4 steps) to 1.8 min (63 atoms, 14 steps) on 16 vCPUs (AMD EPYC), summing to 7.0 min.", "r²SCAN single point, 12 runs (63 atoms, spin-polarised): from 22 s (2×2×2 k-mesh) to 73 s (3×3×3 k-mesh) on 16 vCPUs (AMD EPYC), summing to 8.4 min.", "r²SCAN single point (16 atoms, 108 k-points): 8 s on 4 vCPUs (AMD EPYC).", "r²SCAN single point (16 atoms, 32 k-points): 10 s on 4 vCPUs (AMD EPYC).", "Together these used 4.4 vCPU-hours.", "Its runs, timed or not, include those on the perfect crystal, but not any shared ones behind its element's energy."]}}